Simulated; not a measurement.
{"film": "amorphous In–Ga oxide (In:Ga = 1:1)", "defect": "an oxygen vacancy", "method": "Plane-wave PAW DFT in VASP 6.6.1, with the potentials In_d, Ga_d_GW, Zn, O and H, at 450 eV, in a periodic amorphous cell of about 72 metal atoms, made self-consistent at the one k-point (¼, ¼, ¼). Each run begins with a rough one in PBEsol, which in a charged cell gives a BRMIX warning, as it starts from neutral atoms. Every run is a single point at a structure that r²SCAN relaxed in our DFT code, in a cell that a learned potential had quenched. A defect's structure is a minimum from a search about one site. It needn't be the lowest there, nor its charge the stable one. The cell has one defect for about 100 O, and a uniform background cancels any charge. Its O are matched to the perfect film's by the least movement, which also names any vacant site, and a distance from the defect is from the nearest of that site and its H. r²SCAN and LAK are meta-GGAs, and HSE06 is a screened hybrid. A shift is a core electron's binding energy, as XPS sees it, less its element's mean in the perfect cell. An initial-state shift has no hole, and is that of the depth of r²SCAN's 1s level, for the metals too. A shift with the hole comes from the cost in total energy of taking an electron from one atom's O 1s, In 3d, Ga 2p or Zn 2p shell and out of the cell, while the valence electrons relax, without spin, and the atoms and the other core electrons are held. That cost less the 1s level's depth is set against its mean over eight O, or two atoms of that metal, drawn at random from the perfect cell, and the difference is added to the initial-state shift. A defect's cell is aligned with the perfect one on the levels of the half of the atoms that lie furthest from the defect. The atoms described are any hydroxyl's O, the nearest metal to any H on metal and, where electrons are trapped, the nearby metal or pair of metals whose spheres gain most s electrons in r²SCAN. Beside an H, those must also match the metals that hold the electrons in our DFT code. If that leaves no O or no metal, the most changed one is added, which is that within 4 Å whose 1s level the defect moves most, up or down. In, Ga and Zn count as bonded to O within 2.65, 2.35 and 2.5 Å, and to H within 2.45, 2.2 and 2.25, and H to O within 1.3.", "film's_making": "The film is modelled by 8 cubic, periodic and stoichiometric cells of 180 atoms, with no surface and no hydrogen of their own. A learned potential cooled each from a melt, at 10 K/ps from 1,900 to 700 K, at no pressure. r²SCAN relaxed the cells to zero pressure, though a cube keeps a shear stress of about 1 GPa, and aged them: it put a vacancy (neutral, and +2) or a proton at each O, or a hydride beside each metal atom, relaxed, undid that and relaxed again, and kept any form that was over 0.04 eV lower with no O–O or metal–metal bond. A wider search can still find lower ones. A sputtered or ALD film isn't made so, and its structure may differ.", "known_errors": "An initial-state shift can have the wrong sign beside a defect: in our first 450 or so defects, r²SCAN's hole added 0.4 to 1.0 eV at a hydroxyl, and took 0.3 to 1.0 eV from a metal with trapped electrons, 0.2 ± 0.1 from a hydride's metal and 0.1 ± 0.2 from an O beside a vacancy. Beside a charged defect that was alone, with no free carriers, the shifts would be roughly 0.2 eV higher for each positive charge and lower for each negative one, which can be 100% of them, and that isn't added. The few drawn atoms leave the zero of the shifts with a hole unsure by about 0.04 eV, or 8% of a shift of 0.5 eV. In five defects' cells, a cutoff of 600 eV or four k-points moved r²SCAN's shifts by at most 0.01 eV, or 2% of their mean size. Between gases, such shifts were within about 5% of those of PySCF with all electrons, though each metal had only two or three gases. No larger cell was tried, and no second code has repeated a film.", "lab_check": "Against hydroxyls' measured O 1s shifts in eight crystalline hydroxides and oxyhydroxides, r²SCAN's were 14% (0.16 eV) off on average, mostly too small, which passes our bar of 25%. LAK's and HSE06's were 12% off. In amorphous InGaZnO₄, ZnGa₂O₄ and ZnAl₂O₄, seven separations of O 1s from a metal's line, less the same in that metal's own oxide, were 92% (0.23 eV) off in r²SCAN, which misses that bar, though the sources themselves scatter by 0.1 to 0.3 eV. The shifts of metal–metal bonds in GaSe and InSe had the right sign and were 33% too small, but are too few for a test. No shift at a vacancy or a hydride was checked.", "series": "XPS shifts: oxygen vacancies in amorphous In–Ga oxide (In:Ga = 1:1)", "cell": {"name": "cell 6, site 79", "atoms_with_no_defect": "In36 Ga36 O108", "side_Å": 13.23, "film's_density_g/cm³": 6.02}, "charge": "0", "metals_about_the_vacant_site_in_the_perfect_film": "In3Ga", "atoms_within_4_Å_of_the_defect_or_described_below,_by_their_numbers_in_this_cell,_xyz_in_Å": "the vacant site: 0.00 0.00 0.00; In 15: 0.45 -0.79 -1.36; In 8: 1.51 0.95 0.83; O 117: 0.67 -0.35 2.23; Ga 62: -0.09 -1.89 1.48; In 29: -1.83 1.48 -0.64; O 116: -0.92 -2.43 -0.18; O 168: -2.60 0.26 0.88; O 119: -0.40 2.28 -1.98; O 129: 0.75 2.91 0.89; O 137: 2.53 1.73 -0.94; O 158: -0.80 -0.88 -3.02; O 95: 1.78 -2.50 -1.37; O 150: -1.64 -1.75 2.44; O 165: 1.93 -0.46 -3.12; In 35: -3.09 -1.91 0.88; O 163: 1.25 -3.13 1.74; In 28: 1.24 3.47 -1.21", "atoms": [{"line": "O 1s of atom 117", "is": "the most changed O within 4 Å", "neighbours_(and_how_many_O_each_metal_has)": "Ga at 1.88 Å (4 O), In at 2.08 Å (4 O), In at 2.13 Å (4 O)", "from_the_defect_Å": 2.35, "in_the_perfect_film": "Ga at 1.92 Å (5 O), In at 2.08 Å (5 O), In at 2.10 Å (5 O)", "moved_from_there_Å": 0.34, "initial-state_shift_in_r²SCAN_eV": 0.2, "of_which_the_change_from_the_perfect_film_eV": 0.33, "shift_with_the_hole_eV": {"r²SCAN": -0.1, "LAK": -0.14, "HSE06": -0.11}}, {"line": "In 3d of atom 15", "is": "a metal with a share of the trapped electrons", "neighbours": "O at 2.07, 2.17, 2.32 and 2.45 Å; nearest metal Ga at 2.96 Å", "from_the_defect_Å": 1.64, "in_the_perfect_film": "O at 2.02, 2.06, 2.09, 2.23 and 2.27 Å; nearest metal Ga at 2.92 Å", "moved_from_there_Å": 0.52, "s_electrons_gained_in_r²SCAN": 0.13, "initial-state_shift_in_r²SCAN_eV": 0.42, "of_which_the_change_from_the_perfect_film_eV": 0.18, "shift_with_the_hole_eV": {"r²SCAN": -0.27, "LAK": -0.25, "HSE06": -0.3}}, {"line": "In 3d of atom 8", "is": "a metal with a share of the trapped electrons", "neighbours": "O at 2.08, 2.10, 2.12 and 2.19 Å; nearest metal In at 3.00 Å", "from_the_defect_Å": 1.97, "in_the_perfect_film": "O at 2.07, 2.08, 2.08, 2.17 and 2.17 Å; nearest metal Ga at 3.08 Å", "moved_from_there_Å": 0.3, "s_electrons_gained_in_r²SCAN": 0.04, "initial-state_shift_in_r²SCAN_eV": 0.39, "of_which_the_change_from_the_perfect_film_eV": 0.3, "shift_with_the_hole_eV": {"r²SCAN": -0.09, "LAK": -0.12, "HSE06": -0.09}}], "other_atoms_within_4_Å": {"columns": "the atom (and its neighbours), its distance from the defect in Å, its initial-state shift in r²SCAN, and the change in that from the perfect film, in eV", "rows": ["Ga 62 (4 O, was 5 O) 2.41 0.25 0.20", "In 29 (4 O, was 5 O) 2.44 0.37 0.19", "O 116 (In2Ga2) 2.61 0.50 0.19", "O 168 (In2Ga, was In2Ga2) 2.76 0.22 0.08", "O 119 (In2Ga) 3.04 0.25 0.10", "O 129 (In2Ga) 3.13 0.04 -0.01", "O 137 (In2Ga) 3.20 0.20 0.01", "O 158 (In3) 3.24 -0.10 -0.29", "O 95 (In2Ga) 3.36 -0.12 -0.22", "O 150 (In2Ga) 3.42 -0.34 -0.17", "O 165 (In3Ga) 3.70 0.19 -0.17", "In 35 (6 O) 3.74 0.24 0.03", "O 163 (In3Ga, was In2Ga) 3.79 0.25 0.28", "In 28 (6 O) 3.88 -0.05 -0.03"]}, "initial-state_shifts_in_r²SCAN_of_the_cell's_107_O": {"mean_change_from_the_perfect_film_of_the_11_within_4_Å_eV": 0.01, "greatest_eV": {"here": 1.14, "at_the_same_sites_in_the_perfect_film": 1.15}, "number_over_+0.8_eV": {"here": 1, "at_the_same_sites_in_the_perfect_film": 1}}, "mean_seconds_for_one_hole_on_16_vCPUs,_with_the_last_two_starting_from_r²SCAN's_orbitals": {"the start in PBEsol": 266, "r²SCAN": 416, "LAK": 514, "HSE06": 2821}, "run_times": ["r²SCAN ground state, with core levels and field gradients, in VASP, 2 runs (179 to 180 atoms): 454 to 664 s each on 16 vCPUs (AMD EPYC, Intel Xeon).", "single points with a core hole in r²SCAN, then LAK, then HSE06, in VASP, 3 runs (179 atoms): 3,584 to 4,659 s each on 16 vCPUs (AMD EPYC).", "LAK ground state, with core levels and field gradients, in VASP (179 atoms): 1,095 s on 16 vCPUs (AMD EPYC).", "HSE06 ground state, with core levels and field gradients, in VASP (179 atoms): 2,783 s on 16 vCPUs (AMD EPYC)."]}